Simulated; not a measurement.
{"formula": "CsPbI3", "space_group": "Pnma", "property": "relaxed structure and ground state", "method": {"name": "optB86b-vdW", "program": "VASP 6.6.1", "in_general": "The crystal is relaxed with density functional theory in VASP, a plane-wave PAW code, using optB86b-vdW, a nonlocal van der Waals functional, with spin. DFT starts from a learned potential's guess (PET-MAD or PET-OMat) where that lies near the starting structure, and from the starting structure too where the guess goes far. A few collinear magnetic orders are tried wherever a moment survives, and the relaxation keeps the starting symmetry unless such an order lowers it. All this is at 0 K, for perfectly ordered crystals, without zero-point energy, spin–orbit coupling or a Hubbard U. VASP gives the energies, forces and stresses, and our own optimiser moves the atoms and the cell, with the stress corrected for the finite cutoff.", "caveats": ["Spin–orbit coupling, which is left out, may narrow this gap. In our tests on 186 insulators with lead, pooled over methods from PBE and r²SCAN to hybrids and G₀W₀, it took 0.3 eV off the gap in the median, and up to 1.4.", "Two forms have this group. This is the black perovskite, and the yellow form is calculated apart."]}, "structure": {"cell": {"a": 9.137, "b": 12.49, "c": 8.15}, "sites": [["Cs", "4c", 0.0966, 0.25, 0.4536], ["Pb", "4a", 0, 0, 0], ["I", "4c", 0.4967, 0.25, 0.5871], ["I", "8d", 0.1868, 0.5408, 0.6712]], "relaxed_in": "optB86b-vdW", "starting_structure": "a measured one from the Crystallography Open Database", "before_relaxation": {"space_group": "Pnma", "cell": {"a": 8.864, "b": 12.484, "c": 8.578}, "sites": [["Cs", "4c", 0.0616, 0.25, 0.4799], ["Pb", "4a", 0, 0, 0], ["I", "4c", 0.497, 0.25, 0.5646], ["I", "8d", 0.1987, 0.5327, 0.6955]]}}, "values": {"volume_Å3_per_atom": 46.5, "density_g_per_cm3": 5.15, "formation_energy_eV_per_atom": -1.037, "band_gap_eV": 1.82, "least_direct_gap_eV": 1.82, "magnetic_order": "none"}, "measured": ["Measured at 295 K: a = 8.864 Å, b = 12.484 Å and c = 8.578 Å (Straus et al., Journal of the American Chemical Society, 2019; COD 4127359). The relaxed volume is 2.0% smaller. In the measured cell, the relaxed fractional coordinates put the farthest atom 0.38 Å from its measured place."], "notes_on_the_results": {"notes": ["Relaxed CsPbI₃: space group Pnma, 20 atoms in the primitive cell, 46.50 Å³ per atom, 5.15 g/cm³", "Neighbours: Cs has 9 I at 3.81 to 4.50 Å. Pb has 6 I (2 at 3.20 and 4 at 3.22 Å) [PbI₆ octahedron, angles 85 to 95°]. I1 has 2 Pb at 3.20 Å (154° apart) and 3 Cs (1 at 3.81, 1 at 3.85 and 1 at 4.50 Å). I2 has 2 Pb at 3.22 Å (144° apart) and 3 Cs (1 at 3.82, 1 at 4.01 and 1 at 4.12 Å).", "DFT ends in this structure both from the starting structure and from a learned potential's guess.", "Formation energy: −1.037 eV per atom, from bcc Cs (space group Im-3m), fcc Pb (space group Fm-3m) and solid I₂ (space group Cmce).", "Magnetism: no moments survive from a start with parallel spins.", "Band gap (optB86b-vdW): 1.82 eV, direct, at Γ. Spin–orbit coupling, which is left out, may narrow this gap. In our tests on 186 insulators with lead, pooled over methods from PBE and r²SCAN to hybrids and G₀W₀, it took 0.3 eV off the gap in the median, and up to 1.4."]}, "run_times": {"this_calculation": ["VASP, optB86b-vdW single point, 2 runs (20 atoms, 8 k-points, spin-polarised, light settings): 1.9 to 2.0 min each on 32 vCPUs (Intel Xeon).", "The learned potential PET-OMat, finite-difference Hessian to precondition DFT's relaxation, 3 runs (20 atoms): 7 to 8 s each on 4 vCPUs (Intel Xeon), summing to 23 s.", "VASP, optB86b-vdW relaxation, 3 runs (20 atoms): from 6.8 min (24 k-points, 3 steps) to 13 min (8 k-points, 6 steps) on 32 vCPUs, summing to 27 min.", "VASP, optB86b-vdW single point with band energies (20 atoms, 12 k-points, bands at 51 k-points): 7.2 min on 32 vCPUs (AMD EPYC).", "Together these used 21 vCPU-hours."]}}